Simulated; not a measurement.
{"formula": "MnSn2Te3", "space_group": "Pnma", "property": "Bader charges", "method": {"name": "r²SCAN+rVV10, with Bader's analysis of the density", "program": "our DFT code", "known_error": "In our tests on over 100 crystals, our DFT code's and VASP's mean charges of an element differed by 0.01 e in the median, and by about 0.3 e at most, in perchlorates, where our DFT code's match a calculation with all the electrons."}, "notes": ["Sites are numbered by element in the order of the structure's list, and are given only where an element's atoms differ by 0.05 e or more.", "A Bader charge is not an oxidation state: in a salt it's usually smaller, and in an alloy it also counts how the atoms share the space.", "Our own script averages the atoms' charges, and gives any maximum of the density on a bond between two like atoms of a non-metal or metalloid to those atoms.", "The values leave out spin–orbit coupling.", "The remaining notes are on the crystal's structure and ground state.", "Without a U, the gap in r²SCAN+rVV10 of a compound with moments on an open d shell can be several times too narrow.", "r²SCAN+rVV10 can choose the wrong magnetic order, or give one to a crystal that really has none."], "values": {"mean_charges_e": {"Mn": 0.9, "Sn": 0.69, "Te": -0.76}, "charges_of_unlike_sites_e": {"Sn1": 0.65, "Sn2": 0.73, "Te1": -0.82, "Te2": -0.73, "Te3": -0.74}, "mean_basin_volumes_Å3": {"Mn": 15.6, "Sn": 28.4, "Te": 39.8}}, "structure": {"cell": {"a": 9.376, "b": 4.346, "c": 18.856}, "sites": [["Mn", "4c", 0.1422, 0.25, 0.1431], ["Sn", "4c", 0.0842, 0.25, 0.7493], ["Sn", "4c", 0.2221, 0.25, 0.4871], ["Te", "4c", 0.0007, 0.25, 0.9058], ["Te", "4c", 0.2061, 0.25, 0.283], ["Te", "4c", 0.3997, 0.25, 0.0764]], "relaxed_in": "r²SCAN+rVV10", "starting_structure": "a calculated one from the Alexandria database"}, "ground_state": {"method": "r²SCAN+rVV10", "program": "our DFT code", "energy_above_hull_meV_per_atom": 82, "magnetic_order": "antiferromagnetic"}, "run_times": {"this_property": ["Our DFT code, r²SCAN+rVV10 single point with Bader charges (48 atoms, 24 k-points, spin-polarised): 10 min on 16 vCPUs (Intel Xeon)."]}}